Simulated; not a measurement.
{"formula": "Y3Mg2AgAu2In", "space_group": "Amm2", "property": "Bader charges", "method": {"name": "r²SCAN, with Bader's analysis of the density", "program": "our DFT code", "known_error": "In our tests on over 100 crystals, our DFT code's and VASP's mean charges of an element differed by 0.01 e in the median, and by about 0.3 e at most, in perchlorates, where our DFT code's match a calculation with all the electrons."}, "notes": ["A Bader charge is not an oxidation state: in a salt it's usually smaller, and in an alloy it also counts how the atoms share the space.", "Our own script averages the atoms' charges, and gives any maximum of the density on a bond between two like atoms of a non-metal or metalloid to those atoms.", "Electrons between the atoms, as in an electride, count as an atom's unless the density has a maximum there.", "The values leave out spin–orbit coupling."], "structure": {"cell": {"a": 3.994, "b": 13.287, "c": 7.742}, "sites": [["Y", "2a", 0, 0, 0], ["Y", "4d", 0, 0.2051, 0.3719], ["Mg", "4e", 0.5, 0.125, 0.7066], ["Ag", "2a", 0, 0, 0.5902], ["Au", "4e", 0.5, 0.1699, 0.0745], ["In", "2b", 0.5, 0, 0.3303]], "relaxed_in": "r²SCAN", "starting_structure": "a calculated one from the Open Quantum Materials Database"}, "values": {"mean_charges_e": {"Y": 1.67, "Mg": 1.37, "Ag": -2.24, "Au": -2.49, "In": -0.54}, "mean_basin_volumes_Å3": {"Y": 16.9, "Mg": 8.1, "Ag": 36.0, "Au": 37.5, "In": 27.2}}, "ground_state": {"method": "r²SCAN", "program": "our DFT code", "energy_above_hull_meV_per_atom": 0, "magnetic_order": "none"}, "run_times": {"this_property": ["Our DFT code, r²SCAN single point with Bader charges (9 atoms, 480 k-points): 57 s on 4 vCPUs (AMD EPYC)."]}}